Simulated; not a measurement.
{"formula": "Li2HfTiIr2Ge2", "space_group": "P-4m2", "property": "refractive index and optical absorption", "method": {"name": "r²SCAN by independent particles, moved to HSE06's gap, without excitons, local fields, phonons or spin–orbit coupling", "program": "dft", "known_error": "In our tests on 54 crystals with direct gaps over 1.2 eV, it missed the refractive index measured below the gap by 3% on average, while Abbe numbers were about a quarter too high, and absorption near the edge was often only half the measured."}, "notes": ["If p, d or f levels of Ir form a band edge, spin–orbit coupling mixes them, which can brighten a weak or forbidden transition, though not one that parity forbids.", "The onsets share the error of HSE06's gap. In our tests on nine compounds of Pd, Pt or Ir without moments, none an oxide, fluoride or chloride, HSE06 missed the measured gap by 0.3 eV on average, either way.", "Coordinates of k are in the reciprocal axes of the conventional cell.", "The remaining notes are on the crystal's structure and ground state.", "In an intermetallic compound, boride, carbide or silicide of a transition metal, the gap in r²SCAN can be too wide as well as too narrow."], "values": {"refractive_index_at_long_wavelengths": 3.88, "electronic_permittivity": 15.0, "refractive_index_at_589_nm": 4.61, "refractive_index_at_589_nm_by_polarisation": {"across c": 4.63, "along c": 4.58}, "birefringence_at_long_wavelengths": 0.005, "birefringence_at_589_nm": 0.043, "abbe_number": null, "onset_of_direct_absorption_at_1_per_μm_eV": 2.43, "onset_above_band_gap_eV": 0.63, "onset_of_direct_absorption_at_10_per_μm_eV": 2.58, "direct_absorption_at_589_nm_per_μm": 0, "efficiency_of_an_ideal_solar_cell_0.5_μm_thick_by_direct_absorption_percent": 9.9}, "structure": {"cell": {"a": 4.33, "c": 6.148}, "sites": [["Li", "2g", 0, 0.5, 0.2654], ["Hf", "1a", 0, 0, 0], ["Ti", "1c", 0.5, 0.5, 0.5], ["Ir", "2g", 0, 0.5, 0.7414], ["Ge", "1b", 0.5, 0.5, 0], ["Ge", "1d", 0, 0, 0.5]], "relaxed_in": "r²SCAN", "starting_structure": "a calculated one from the Open Quantum Materials Database"}, "ground_state": {"method": "r²SCAN", "program": "dft", "energy_above_hull_meV_per_atom": 4, "magnetic_order": "none"}, "notes_on_the_results": {"notes": ["Every transition is moved up by 0.45 eV, which makes the least direct gap 2.28 eV, as in HSE06. The band gap in HSE06 is 1.80 eV, and without phonons nothing is absorbed between the two.", "The transition across r²SCAN's least direct gap, at a point near k = (0.36, 0, 0), is forbidden or nearly so: its Kane energy 2|p|²/m is under 0.01 eV. The first transition at that point whose mean Kane energy is 1 eV or more lies 1.24 eV higher.", "The polarisations' onsets lie close together: their spread, from where one reaches 1 per μm to where all do, is 0.07 eV.", "Up to 9 eV, the mean ε₂, smoothed by 0.1 eV, has peaks of 28 at 3.3 eV and 20 at 5.2 eV.", "The mean index rises by 1.3591 from 656 to 486 nm, for an Abbe number of 2.7, which doesn't count, since the crystal absorbs at or near those wavelengths.", "Sunlight (AM1.5G) offers 19.7 mA/cm² above the band gap of 1.80 eV, of which a film 500 nm thick on a mirror, with no reflection at its front, absorbs 7.3 by direct transitions. With only the radiative loss of a perfect absorber with that gap, a film's efficiency would be 9.9%. With so indirect a gap a real film also absorbs with a phonon's help, as silicon does, and could be far more efficient."]}, "run_times": {"this_property": ["HSE06 single point with band energies (8 atoms, 245 k-points, bands at 9 k-points): 65 s on 16 vCPUs (Intel Xeon).", "r²SCAN single point with independent-particle optics (8 atoms, 150 k-points, 75-point k-mesh for the optics, 99 bands, k·p interpolation between the k-points): 51 s on 4 vCPUs (Intel Xeon).", "r²SCAN single point with independent-particle optics (8 atoms, 150 k-points, 1 k-point for the optics, 33 empty bands): 22 s on 4 vCPUs (Intel Xeon).", "Together these used 22 vCPU-minutes."]}}